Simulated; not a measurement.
{"formula": "Sr4PS2", "space_group": "Cmcm", "property": "band gap", "method": {"name": "HSE06, without phonons or spin–orbit coupling", "program": "dft", "known_error": "We have no test on such magnets, and in our tests on 44 magnetic insulators of 3d metals HSE06 missed the measured gap by 0.7 eV on average."}, "notes": ["Whether the gap is direct is judged in the zone of the magnetic cell, which is twice as large as the crystal's primitive cell and folds its bands.", "The remaining notes are on the crystal's structure and ground state.", "r²SCAN+rVV10 can choose the wrong magnetic order, or give one to a crystal that really has none."], "structure": {"cell": {"a": 4.267, "b": 13.868, "c": 14.232}, "sites": [["Sr", "4a", 0, 0, 0], ["Sr", "4c", 0, 0.4555, 0.25], ["Sr", "8f", 0, 0.2738, 0.6272], ["P", "4c", 0, 0.1149, 0.25], ["S", "8f", 0, 0.3662, 0.0576]], "relaxed_in": "r²SCAN+rVV10", "starting_structure": "a calculated one from the Alexandria database"}, "values": {"band_gap_eV": 0.63, "gap_type": "indirect, but nearly direct", "least_direct_gap_eV": 0.65}, "ground_state": {"method": "r²SCAN+rVV10", "program": "dft", "energy_above_hull_meV_per_atom": 80, "band_gap_eV": 0.38, "magnetic_order": "antiferromagnetic"}, "notes_on_the_results": {"notes": ["The remaining notes are on the crystal's structure and ground state.", "Each spin is spread over several atoms or lies between them. The spin density's absolute value adds up to 0.90 μB per formula unit, and the moments within atomic spheres, without their signs, to 0.17. The state that counts as parallel spins has a net moment of 1.00 μB per formula unit."]}, "run_times": {"this_property": ["HSE06 single point with band energies (28 atoms, 10 k-points, bands at 7 k-points, spin-polarised): 81 s on 32 vCPUs (Intel Xeon)."]}}